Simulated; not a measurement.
{"fragment": "I", "formula": "I", "face": "hexagonal MoSi₂(10-11)", "about": "Part of a network of reactions for the thermal atomic layer deposition of MoSi2 on itself. The slab was cut from the crystal at rev-vdW-DF2's lattice (a = 4.612, c = 6.600 Å), and is 6.8 Å thick, with its lowest 45% of atoms held and Si outermost. In rev-vdW-DF2 it had the lowest surface energy, by only 0.7%, of 24 endings of 6 low-index faces that aren't polar, each in its smallest cell, at chemical potentials midway between those of the film's equilibria with its two neighbouring solids. In rev-vdW-DF2's tests of this slab with Cl, CO and an adatom, a finer k-mesh than the energies' moved an energy of adsorption by up to 0.02 eV (1.5%), a wider cell (where the site was the same) by 0.02 eV (1.3%), and more held layers by 0.03 eV (2.0%), where the percentages are of those energies' mean size. The solid MoSi2 of a cycle's reactions is the usual form, against which this one's static energy is +0.028 eV an atom in rev-vdW-DF2. The film is taken to be this form of the crystal, though it may grow in another, or be amorphous.", "method": "Plane-wave PAW DFT. rev-vdW-DF2 made the structures and vibrations, from starts that learned potentials proposed, and r²SCAN+rVV10, optB88-vdW and RPBE are single points on those structures. optB88-vdW is close kin to rev-vdW-DF2, so their agreement shows little, and RPBE has no dispersion, so it binds large fragments too weakly. A star marks what is adsorbed. Each fragment is alone in its cell on a clean face, where a film that grows is crowded and rough. Energies are electronic, with no zero-point energy unless they say so. The slab is Mo18Si42, with its lowest 27 atoms held, in a cell of 1.07 nm² by 22.5 Å, with a dipole correction. Its k-mesh is 2×2 shifted for structures and 3×3 for energies, which are extrapolated from a Gaussian smearing of 0.2 eV. Each energy had a search for lower electronic states. rev-vdW-DF2's also tested for a magnet, and the other methods have spin only where it found one. Free molecules and solids were relaxed in rev-vdW-DF2 too, in cells and meshes of their own, and each method has one cutoff for them and the slab. Atoms count as bonded within 1.22 times the sum of their covalent radii plus 0.1 Å, and hollows of different stacking aren't told apart. Wavenumbers are with the slab held still, so by the reduced mass the stretch of a bond to one of its atoms is too low, by up to about half where that atom is much the lighter.", "search": "The learned potential PET-MAD relaxed 32 starts, which were made by docking it at random sites. Another learned potential relaxed 48 more starts. DFT relaxed 3 of the proposed structures.", "known_errors": ["Against 9 binding energies of H, O and small molecules on Ru, Rh and Ir, derived from measurements, the mean absolute error was 0.33 eV (29% of the mean size) in rev-vdW-DF2, 0.49 (43%) in r²SCAN+rVV10, 0.33 (29%) in optB88-vdW and 0.29 (25%) in RPBE. In rev-vdW-DF2, all of them were too strong. RPBE's error is mostly that of NH₃ and two alkanes, which it binds too weakly or not at all. In rev-vdW-DF2, 7 differences between them of over 0.2 eV (0.61 on average) were 25% off, and 100% had the right sign. So rev-vdW-DF2 missed our pass mark (0.2 eV and 25%, with differences under 50% off and 85% right in sign). Trends between faces are barely tested. No measured case had a halogen, a precursor or a large ligand, or was on Mo or a compound.", "A random 75 early fragments were searched again, about three times as hard and from another seed. In rev-vdW-DF2 that found a state over 0.1 eV lower (3% of a mean formation energy) in 6 of them, by at most 0.8 eV. The larger ones among them had had about 50 to 65 starts on PET-MAD, where later ones have 112."], "adsorption_energy_eV": {"reaction": "I(g) → I*", "unpaired_electrons_in_the_gas": 1, "rev-vdW-DF2": -2.68, "r²SCAN+rVV10": -2.79, "optB88-vdW": -2.66, "RPBE": -2.03, "range": "0.76 eV, 30% of their mean size (0.13 eV without RPBE)", "signs": "agree"}, "formation_energy_eV": {"reaction": "HI(g) → I* + 0.5 H2(g)", "rev-vdW-DF2": -1.56, "r²SCAN+rVV10": -1.7, "optB88-vdW": -1.58, "RPBE": -1.0, "range": "0.70 eV, 48% of their mean size (0.14 eV without RPBE)", "signs": "agree"}, "desorption": {"about": "Whole, by detailed balance with an ideal gas, assuming that every collision sticks with no barrier, on 15 sites a nm². It may react sooner. The adsorbate's atoms vibrate harmonically on a rigid slab, with imaginary modes and those under 50 cm⁻¹ raised to that, which understates the entropy of what is loosely bound.", "°C": [200, 300, 400], "rev-vdW-DF2_zero_point_change_on_adsorbing_eV": 0.02, "free_energy_of_adsorption_at_10_Pa_eV": {"rev-vdW-DF2": [-1.68, -1.47, -1.26], "r²SCAN+rVV10": [-1.79, -1.58, -1.37], "optB88-vdW": [-1.65, -1.45, -1.24], "RPBE": [-1.03, -0.82, -0.61]}, "log10_rate_constant_per_s": {"rev-vdW-DF2": [-14.0, -9.1, -5.7], "r²SCAN+rVV10": [-15.2, -10.1, -6.5], "optB88-vdW": [-13.8, -8.9, -5.5], "RPBE": [-7.1, -3.4, -0.8], "range": [8.1, 6.7, 5.7], "range_without_RPBE": [1.4, 1.2, 1.0]}}, "in_rev-vdW-DF2": {"bonded": "I to 1 Mo and 1 Si", "bonds_to_the_slab_Å": {"I1–Si(s)": [2.61], "I1–Mo(s)": [2.9]}, "bader_charge_e": -0.37, "work_function_eV": {"clean": 5.07, "with_it": 4.85}, "d_band_centre_of_the_bonded_atoms_when_clean_eV": -0.1, "largest_move_of_a_slab_atom_Å": 0.85, "wavenumbers_cm-1": "54 86 115", "poses_and_their_eV_above_it_on_the_structures_mesh": [["I to 1 Mo and 1 Si", 0.0], ["I to 1 Si", 0.28], ["I to 1 Mo and 2 Si", 0.4]], "structure_Å": "I1 0.00 0.00 1.50; Mo(s) 0.73 0.86 -1.18; Si(s) -2.16 -0.74 0.22"}, "notes_on_the_results": {"doubts": ["It moves an atom of the slab by 0.85 Å, so it doesn't simply lie on the face as that was cut."]}, "run_times": ["a search for a fragment's poses with the learned potential PET-MAD (61 atoms): 61 s on 16 vCPUs (AMD EPYC).", "relaxations with a learned potential, and not DFT (61 atoms): 6 s on one shared H100.", "rev-vdW-DF2 relaxation of a slab, 4 runs (60 to 61 atoms): 35 to 150 s each on 16 vCPUs (AMD EPYC, Intel Xeon).", "rev-vdW-DF2 single point on a slab, with a search for lower electronic states, 3 runs (60 to 61 atoms): 17 to 202 s each on 16 vCPUs (AMD EPYC).", "r²SCAN+rVV10 single point on a slab, with a search for lower electronic states, 2 runs (60 to 61 atoms): 60 to 61 s each on 16 vCPUs (AMD EPYC).", "optB88-vdW single point on a slab, with a search for lower electronic states, 2 runs (60 to 61 atoms): 81 to 101 s each on 16 vCPUs (Intel Xeon).", "RPBE single point on a slab, with a search for lower electronic states, 2 runs (60 to 61 atoms): 16 to 34 s each on 16 vCPUs (AMD EPYC, Intel Xeon).", "rev-vdW-DF2 force constants of an adsorbate by finite differences in the DFT code (61 atoms): 41 s on 16 vCPUs (AMD EPYC)."]}